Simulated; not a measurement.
{"step": "AlHI* → AlI* + H*", "face": "Al₃Ti(110)", "about": "Part of a network of reactions for the thermal atomic layer deposition of Al3Ti on itself. The slab was cut from the crystal at rev-vdW-DF2's lattice (a = 3.833, c = 8.610 Å), and is 8.1 Å thick, with its lowest 57% of atoms held and Al outermost. In rev-vdW-DF2 it had the lowest surface energy of 23 endings of 9 low-index faces that aren't polar, each in its smallest cell, at chemical potentials midway between those of the film's equilibria with its two neighbouring solids. In rev-vdW-DF2's tests of this slab with Cl, CO and an adatom, a finer k-mesh than the energies' moved an energy of adsorption by up to 0.03 eV (1.9%), a wider cell (where the site was the same) by 0.007 eV (0.5%), and more held layers by 0.07 eV (4.5%), where the percentages are of those energies' mean size.", "method": "Plane-wave PAW DFT in our DFT code. rev-vdW-DF2 made the structures and vibrations, from starts that learned potentials proposed, and r²SCAN+rVV10, optB88-vdW and RPBE are single points on those structures. optB88-vdW is close kin to rev-vdW-DF2, so their agreement shows little, and RPBE has no dispersion, so it binds large fragments too weakly. A star marks what is adsorbed. Each fragment is alone in its cell on a clean face, where a film that grows is crowded and rough. Energies are electronic, with no zero-point energy unless they say so. The slab is Al66Ti18, with its lowest 48 atoms held, in a cell of 1.40 nm² by 25 Å, with a dipole correction. Its k-mesh is 2×2 shifted for structures and 3×3 shifted for energies, which are extrapolated from a Gaussian smearing of 0.2 eV. Each energy had a search for lower electronic states. rev-vdW-DF2's also tested for a magnet, and the other methods have spin only where it found one. Wavenumbers are with the slab held still, so by the reduced mass the stretch of a bond to one of its atoms is too low, by up to about half where that atom is much the lighter. Reactants and products are each at their lowest found, and apart, from runs that aren't among those timed here. Atoms count as bonded within 1.22 times the sum of their covalent radii plus 0.1 Å, and hollows of different stacking aren't told apart.", "search": "The learned potential PET-MAD began 18 scans and 40 guesses with the bonds half made, and refined the lowest, which it also tried at 24 other places. Another learned potential climbed from 32 copies of the lowest tops. DFT tried 3 of the lowest paths, and a lower one may exist. Moves between sites and conformers are taken to be faster than the step. One calculator jumped between all these structures, which is the likely cause of any warning on its trajectory's energy.", "known_errors": ["Against 15 barriers of small molecules on Ru, Rh, Ir and NiAl, derived from measurements (three are those of functionals that match molecular beams, one of them RPBE), the mean absolute error was 0.41 eV (46% of the mean size) in rev-vdW-DF2, 0.50 (55%) in r²SCAN+rVV10, 0.35 (39%) in optB88-vdW and 0.16 (18%) in RPBE. On average rev-vdW-DF2 put the 7 from the gas 0.56 eV (77%) too low, the 5 splittings on the surface 0.29 eV (31%) too low and the 3 recombinations 0.28 eV (22%) too high. In rev-vdW-DF2, 29 differences between them of over 0.2 eV (0.87 on average) were 58% off, and 86% had the right sign. So rev-vdW-DF2 missed our pass mark (0.2 eV and 25%, with differences under 50% off and 85% right in sign). RPBE met it. Trends between faces are barely tested. No measured case had a halogen, a precursor or a large ligand, or was on Mo or a silicide.", "In all 26 whole reactions that were checked against tabulated enthalpies (of metal halides, carbonyls and RuO₄), all four methods put the way from the gaseous precursor to the film too far uphill, by a mean 1.6 to 1.9 eV a molecule (47% to 57% of the mean size). Their spread doesn't show this error, and how it's shared among the steps is unknown.", "A random 162 steps were searched again on PET-MAD alone, about three times as hard and from another seed. In rev-vdW-DF2 its top was over 0.1 eV lower (about 14% of a typical barrier) in 24, and that much higher in 11. Only 10 of the lower ones were converged saddles that lead to the products, and those were at most 0.5 eV lower.", "As a test of the program alone, VASP made r²SCAN+rVV10 single points on the same structures for 1099 steps of smaller fragments without spin. Its barriers differed from our DFT code's by a mean 0.004 eV (0.6% of their mean size), and by at most 0.03."], "outcome": "The top is a saddle that was converged on DFT's forces, with a negative curvature along its mode. DFT relaxations from its two sides gave the structures before and after it. Those could stop at 0.05 eV/Å, so either may be a shelf and no true minimum.", "top_above_the_reactants_eV": {"rev-vdW-DF2": 0.37, "r²SCAN+rVV10": 0.41, "optB88-vdW": 0.38, "RPBE": 0.35, "range": "0.06 eV, 16% of their mean size (0.04 eV without RPBE)"}, "reaction_energy_eV": {"rev-vdW-DF2": 0.06, "r²SCAN+rVV10": 0.07, "optB88-vdW": 0.1, "RPBE": 0.1, "range": "0.04 eV, of values near zero (0.04 eV without RPBE)", "signs": "agree"}, "rates": {"about": "By transition-state theory, at kT/h over the highest in free energy of the top and the two sides, with no tunnelling, diffusion or count of equivalent paths. Where two fragments meet, a constant is per site, and is to be multiplied by both coverages. The adsorbate's atoms vibrate harmonically on a rigid slab, with imaginary modes and those under 50 cm⁻¹ raised to that, which understates the entropy of what is loosely bound.", "°C": [200, 300, 400], "forward": {"rev-vdW-DF2_zero_point_change_to_the_top_eV": -0.06, "rev-vdW-DF2_prefactor_over_the_top_at_300_°C_per_s": "1.5e+13", "log10_rate_constant_per_s": {"rev-vdW-DF2": [9.8, 10.5, 10.9], "r²SCAN+rVV10": [9.3, 10.1, 10.6], "optB88-vdW": [9.6, 10.3, 10.8], "RPBE": [10.0, 10.6, 11.0], "range": [0.7, 0.5, 0.4], "range_without_RPBE": [0.5, 0.4, 0.3]}}, "backward": {"rev-vdW-DF2_zero_point_change_to_the_top_eV": -0.05, "rev-vdW-DF2_prefactor_over_the_top_at_300_°C_per_s": "1.1e+13", "log10_rate_constant_per_s": {"rev-vdW-DF2": [10.2, 10.8, 11.2], "r²SCAN+rVV10": [9.8, 10.4, 10.9], "optB88-vdW": [10.5, 11.0, 11.3], "RPBE": [10.8, 11.3, 11.6], "range": [1.0, 0.9, 0.7], "range_without_RPBE": [0.7, 0.6, 0.4]}}}, "in_rev-vdW-DF2": {"apart": {"AlHI*": "Al to 4 Al and 1 Ti; H to 1 Al", "AlI*": "Al to 4 Al and 1 Ti", "H*": "H to 2 Al and 1 Ti"}, "along_the_path": {"before": {"eV_against_the_top_on_the_structures_mesh": -0.37, "parting_Al1–H2_Å": 1.79, "bonded": "Al to 4 Al and 1 Ti; H to 1 Al"}, "top": {"eV_against_the_top_on_the_structures_mesh": 0.0, "parting_Al1–H2_Å": 2.42, "bonded": "Al to 4 Al and 1 Ti; H to 1 Al"}, "after": {"eV_against_the_top_on_the_structures_mesh": -0.08, "parting_Al1–H2_Å": 2.83, "bonded": "Al to 4 Al and 1 Ti; H to 2 Al"}}, "at_the_top": {"bonds_to_the_slab_Å": {"Al1–Ti(s)": [2.52], "Al1–Al(s)": [2.82, 2.83, 2.91, 2.98], "H2–Al(s)": [1.7]}, "own_bonds_Å": {"Al1–I3": 2.5}, "bader_charge_e": -0.96, "bader_charges_e": {"Al1": 0.51, "H2": -0.78, "I3": -0.7}, "work_function_eV": {"clean": 4.3, "with_it": 4.57}, "d_band_centre_of_the_bonded_atoms_when_clean_eV": 1.23, "largest_move_of_a_slab_atom_Å": 0.22, "wavenumbers_cm-1": "366i 11 24 93 119 157 410 476 1376", "structure_Å": "Al1 0.00 0.00 1.21; H2 0.29 2.39 1.46; I3 0.10 -0.40 3.68; Ti(s) -0.10 -0.09 -1.30; Al(s) -1.47 -2.27 -0.03; Al(s) 1.34 2.24 0.13; Al(s) 1.31 -2.29 -0.03; Al(s) -1.43 2.12 0.01"}}, "run_times": ["a search for a fragment's poses with the learned potential PET-MAD (87 atoms): 156 s on 16 vCPUs (Intel Xeon).", "a search for a step's saddles with the learned potential PET-MAD (87 atoms): 366 s on 16 vCPUs (AMD EPYC).", "rev-vdW-DF2 search for a saddle and its ends in our DFT code, with the learned potential PET-MAD choosing the steps (87 atoms): 418 s on 16 vCPUs (AMD EPYC).", "rev-vdW-DF2 relaxation of a slab in our DFT code (84 atoms): 22 s on 16 vCPUs (AMD EPYC).", "rev-vdW-DF2 single point on a slab in our DFT code, with a search for lower electronic states, 3 runs (84 to 87 atoms): 16 to 278 s each on 16 vCPUs (AMD EPYC).", "r²SCAN+rVV10 single point on a slab in our DFT code, with a search for lower electronic states, 2 runs (84 to 87 atoms): 87 to 101 s each on 16 vCPUs (AMD EPYC).", "optB88-vdW single point on a slab in our DFT code, with a search for lower electronic states, 2 runs (84 to 87 atoms): 23 to 177 s each on 16 vCPUs (AMD EPYC, Intel Xeon).", "RPBE single point on a slab in our DFT code, with a search for lower electronic states, 2 runs (84 to 87 atoms): 21 to 32 s each on 16 vCPUs (AMD EPYC).", "searches for saddles and their ends with a learned potential, and not DFT (87 atoms): 21 s on one shared H100.", "rev-vdW-DF2 force constants of an adsorbate by finite differences in our DFT code (87 atoms): 172 s on 16 vCPUs (AMD EPYC)."]}